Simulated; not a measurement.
{"formula": "C11H12O3", "space_group": "P2_1", "property": "refractive index and optical absorption", "method": {"name": "r²SCAN+rVV10 by independent particles, moved to HSE06's gap, without excitons, local fields, phonons or spin–orbit coupling", "program": "dft", "known_error": "In our tests on three crystals of molecules or rare-gas atoms the refractive index was 6 to 9% too high, partly because their relaxed cells are denser than the measured ones."}, "notes": ["The onsets rest on HSE06's gap, which is too narrow in such crystals, and leave out excitons, which lower a real edge and so take back much of that error, or reverse it. In our two tests, that gap lay 0.3 and 0.4 eV above the measured edge of absorption.", "Coordinates of k are in the reciprocal axes of the conventional cell.", "The remaining notes are on the crystal's structure and ground state.", "In a crystal of molecules, the gap in r²SCAN+rVV10 was typically 35 to 45% narrower than by G₀W₀ in our tests."], "structure": {"cell": {"a": 6.765, "b": 7.692, "c": 8.489, "beta": 92.93}, "sites": [["C", "2a", 0.0095, 0, 0.2415], ["C", "2a", 0.0176, 0.265, 0.3991], ["C", "2a", 0.1128, 0.643, 0.7046], ["C", "2a", 0.1496, 0.4859, 0.2573], ["C", "2a", 0.1832, 0.0441, 0.1377], ["C", "2a", 0.2177, 0.2298, 0.0834], ["C", "2a", 0.2206, 0.0244, 0.3094], ["C", "2a", 0.2328, 0.2095, 0.3765], ["C", "2a", 0.2804, 0.3305, 0.2386], ["C", "2a", 0.3665, 0.2289, 0.524], ["C", "2a", 0.3763, 0.2375, 0.9629], ["H", "2a", 0.0262, 0.7558, 0.4791], ["H", "2a", 0.0561, 0.3734, 0.7788], ["H", "2a", 0.0801, 0.2836, 0.03], ["H", "2a", 0.2171, 0.9385, 0.0589], ["H", "2a", 0.3025, 0.9179, 0.364], ["H", "2a", 0.3204, 0.1387, 0.6141], ["H", "2a", 0.3321, 0.1582, 0.8604], ["H", "2a", 0.3601, 0.3607, 0.5718], ["H", "2a", 0.3984, 0.3705, 0.9223], ["H", "2a", 0.4356, 0.3683, 0.2383], ["H", "2a", 0.5193, 0.2006, 0.4975], ["H", "2a", 0.517, 0.1879, 0.0132], ["O", "2a", -0.0028, 0.4436, 0.35], ["O", "2a", 0.1607, 0.6294, 0.2016], ["O", "2a", 0.2903, 0.6617, 0.7284]], "relaxed_in": "r²SCAN+rVV10", "starting_structure": "a measured one from the Crystallography Open Database"}, "values": {"refractive_index_at_long_wavelengths": 1.63, "electronic_permittivity": 2.67, "refractive_index_at_589_nm": 1.65, "refractive_index_at_589_nm_by_polarisation": {"at 21° from c": 1.61, "along b": 1.65, "at 18° from a": 1.69}, "birefringence_at_long_wavelengths": 0.081, "birefringence_at_589_nm": 0.089, "abbe_number": 55, "onset_of_direct_absorption_at_1_per_μm_eV": 5.28, "onset_above_band_gap_eV": 0.04, "onset_of_direct_absorption_at_10_per_μm_eV": 6.24, "direct_absorption_at_589_nm_per_μm": 0, "efficiency_of_an_ideal_solar_cell_0.5_μm_thick_by_direct_absorption_percent": 0.0}, "ground_state": {"method": "r²SCAN+rVV10", "program": "dft", "energy_above_hull_meV_per_atom": 202, "magnetic_order": "none"}, "notes_on_the_results": {"notes": ["Every transition is moved up by 1.31 eV, which makes the least direct gap 5.25 eV, as in HSE06. That is also its band gap, to within 0.02 eV.", "The transition across r²SCAN+rVV10's least direct gap, at the zone-boundary point k = (0.5, 0, 0), is forbidden or nearly so: its Kane energy 2|p|²/m is under 0.01 eV. No transition at that point up to 3.0 eV higher has a mean Kane energy of 1 eV.", "The polarisations' onsets lie close together: their spread, from where one reaches 1 per μm to where all do, is 0.04 eV.", "Up to 12 eV, the mean ε₂, smoothed by 0.1 eV, has peaks of 2.5 at 6.5 eV, 2.4 at 8.4 eV and 2.2 at 10.2 eV."]}, "run_times": {"this_property": ["HSE06 single point with band energies (52 atoms, 12 k-points, bands at 7 k-points): 39 s on 16 vCPUs (AMD EPYC).", "r²SCAN+rVV10 single point with independent-particle optics (52 atoms, 40 k-points, 189 bands, k·p interpolation between the k-points): 54 s on 16 vCPUs (AMD EPYC).", "r²SCAN+rVV10 single point with independent-particle optics (52 atoms, 40 k-points, 1 k-point for the optics, 75 empty bands): 31 s on 16 vCPUs (AMD EPYC).", "Together these used 33 vCPU-minutes."]}}